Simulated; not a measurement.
{"formula": "Y3ZnC3", "space_group": "Pmma", "property": "relaxed structure and formation energy", "method": {"name": "r²SCAN+rVV10", "program": "dft", "known_error": "On layered crystals in our tests, it missed measured formation enthalpies by 0.08 eV per atom and volumes by 1.9% on average. Its competing phases and elements may have used any of our builds. Put on one zero, their energies agreed within 0.13 meV per atom in nine of ten, but about one magnetic run in fifty ended in another state."}, "notes": ["A learned potential took the relaxation's first steps, and DFT finished it. No distortion of lower symmetry was looked for, except any that an order of spins or orbitals brings, so the crystal may be unstable against one.", "The hull is built from a list of measured and predicted phases of these elements, in the same method. Most of those were relaxed by a learned potential and then loosely by DFT, which in a few left the potential's cell as it was.", "In our tests the cohesive energies of 22 transition metals missed by 0.4 eV per atom on average, and a compound carries its elements' errors in proportion.", "The states at the Fermi level are averaged over about 0.1 eV.", "A label such as Y1 counts that element's sites, in the structure's order.", "Our list of phases has no other structure of this formula, so none was compared."], "values": {"formation_energy_eV_per_atom": -0.454, "energy_above_hull_meV_per_atom": 28, "cohesive_energy_eV_per_atom": 5.86, "band_gap_eV": 0.0, "states_at_fermi_level_per_eV_per_atom": 0.27, "unenhanced_sommerfeld_coefficient_mJ_per_K2_per_mol_of_atoms": 0.64, "density_g_per_cm3": 4.93, "volume_Å3_per_atom": 17.7, "magnetic_order": "none", "dimensions_of_bonding": 2, "is_polar": false, "nearest_neighbours_Å": {"C–C": 1.31, "Zn–C": 2.05, "Y–C": 2.36}, "neighbours": {"Y1": "9 C (1 at 2.43, 4 at 2.55 and 4 at 2.69 Å) and 8 Y (4 at 3.54, 2 at 3.56 and 2 at 3.62 Å)", "Y2": "3 C (1 at 2.36 and 2 at 2.45 Å), 4 Zn (2 at 3.11 and 2 at 3.24 Å) and 6 Y at 3.37 to 3.65 Å", "Zn": "1 C at 2.05 Å and 4 Y at 3.11 Å", "C1": "1 Zn at 2.05 Å and 5 Y (1 at 2.43 and 4 at 2.45 Å)", "C2": "1 C at 1.31 Å and 5 Y (1 at 2.36, 2 at 2.55 and 2 at 2.69 Å)"}, "shortest_distances_of_other_pairs_Å": {"Zn–Zn": 3.51}, "lowest_mixture_of_other_formulas": [{"formula": "Y3C4", "space_group": "P4/mnc", "share_of_atoms": 0.7, "formation_energy_eV_per_atom": -0.499, "structure_is_from": "the Materials Project"}, {"formula": "YZn2", "space_group": "Imma", "share_of_atoms": 0.214, "formation_energy_eV_per_atom": -0.451, "structure_is_by_analogy": true}, {"formula": "Y2C", "space_group": "R-3m", "share_of_atoms": 0.086, "formation_energy_eV_per_atom": -0.428, "structure_is_from": "the Materials Project"}], "energy_above_that_mixture_meV_per_atom": 28}, "structure": {"cell": {"a": 7.017, "b": 3.558, "c": 9.926}, "sites": [["Y", "2e", 0.25, 0, 0.0451], ["Y", "4j", 0.0101, 0.5, 0.303], ["Zn", "2e", 0.25, 0, 0.4959], ["C", "2e", 0.25, 0, 0.2895], ["C", "4j", 0.0084, 0.5, 0.934]], "relaxed_in": "r²SCAN+rVV10", "before_relaxation": {"source": "a calculated one, made by putting other elements into a structure from the Materials Project or the Crystallography Open Database and relaxing it with the learned potential PET-OMat", "space_group": "Pmma", "cell": {"a": 7.076, "b": 3.579, "c": 9.943}, "sites": [["Y", "2e", 0.25, 0, 0.0437], ["Y", "4j", 0.0125, 0.5, 0.3028], ["Zn", "2e", 0.25, 0, 0.499], ["C", "2e", 0.25, 0, 0.2887], ["C", "4j", 0.0062, 0.5, 0.9337]]}}, "notes_on_the_results": {"notes": ["Through its 9 C, Y1 shares faces with 4 Y, edges with 8 Y, and corners with 4 Y. Through its 3 C, Y2 shares edges with 3 Y, and corners with 6 Y (Y–C–Y 93 to 174°). That count leaves out Zn.", "The strongest bonds, judged by their lengths, form layers, and the shortest contact between those is Y–Zn at 3.24 Å.", "The formation energy is relative to hcp Y (ferromagnetic in r²SCAN+rVV10, unlike the real metal; the moments lower that metal by about 40 meV per Y atom), hcp Zn and graphite.", "No lower state came from starting with parallel spins.", "Its electrons could fill whole bands, but these overlap the next by at least 1.43 eV."]}, "run_times": {"relaxation_and_ground_state": ["The learned potential PET-MAD, first guess at the structure, which DFT may not use (14 atoms): 11 s on 4 vCPUs (Intel Xeon).", "r²SCAN+rVV10 single point, 5 runs (14 atoms): from 9 s (144 k-points, light settings) to 47 s (144 k-points, spin-polarised, light settings) on 4 vCPUs, summing to 2.1 min.", "r²SCAN+rVV10 relaxation (14 atoms, 162 k-points, 6 steps): 8 s on 16 vCPUs (AMD EPYC).", "r²SCAN+rVV10 single point with band energies (14 atoms, 192 k-points, bands at 186 k-points): 12 s on 16 vCPUs (AMD EPYC).", "Together these used 15 vCPU-minutes."]}}